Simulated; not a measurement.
{"formula": "BaPd4Al8", "space_group": "I4/mmm", "property": "relaxed structure and formation energy", "method": {"name": "r²SCAN", "program": "dft", "known_error": "On alloys and other crystals with few anions or none in our tests, it missed measured formation enthalpies by 0.05 eV per atom and volumes by 1.5% on average. Its competing phases and elements may have used any of our builds. Put on one zero, their energies agreed within 0.13 meV per atom in nine of ten, but about one magnetic run in fifty ended in another state."}, "notes": ["A learned potential took the relaxation's first steps, and DFT finished it. No distortion of lower symmetry was looked for, except any that an order of spins or orbitals brings, so the crystal may be unstable against one.", "The hull is built from a list of measured and predicted phases of these elements, in the same method. Most of those were relaxed by a learned potential and then loosely by DFT, which in a few left the potential's cell as it was.", "In our tests the cohesive energies of 22 transition metals missed by 0.4 eV per atom on average, and a compound carries its elements' errors in proportion.", "The states at the Fermi level are averaged over about 0.1 eV.", "A label such as Al1 counts that element's sites, in the structure's order.", "The formation energy is relative to bcc Ba, fcc Pd (ferromagnetic in r²SCAN, unlike the real metal; the moments lower that metal by about 10 meV per Pd atom) and fcc Al.", "Our list of phases has no other structure of this formula, so none was compared."], "values": {"formation_energy_eV_per_atom": -0.614, "energy_above_hull_meV_per_atom": 87, "cohesive_energy_eV_per_atom": 4.24, "band_gap_eV": 0.0, "states_at_fermi_level_per_eV_per_atom": 0.25, "unenhanced_sommerfeld_coefficient_mJ_per_K2_per_mol_of_atoms": 0.6, "density_g_per_cm3": 5.86, "volume_Å3_per_atom": 16.99, "magnetic_order": "none", "dimensions_of_bonding": 3, "is_polar": false, "nearest_neighbours_Å": {"Pd–Al": 2.64, "Al–Al": 2.66, "Ba–Al": 3.18}, "neighbours": {"Ba": "12 Al (4 at 3.18 and 8 at 3.42 Å) and 8 Pd at 3.47 Å", "Pd": "8 Al (4 at 2.64 and 4 at 2.79 Å), 2 Pd at 2.71 Å and 2 Ba at 3.47 Å [icosahedron]", "Al1": "9 Al (5 at 2.66 to 2.93 and 4 at 3.30 Å), 4 Pd at 2.79 Å and 1 Ba at 3.18 Å", "Al2": "4 Pd at 2.64 Å, 6 Al (2 at 2.77, 2 at 2.93 and 2 at 2.94 Å) and 2 Ba at 3.42 Å [distorted icosahedron]"}, "lowest_mixture_of_other_formulas": [{"formula": "BaPd2Al5", "space_group": "Immm", "share_of_atoms": 0.615, "formation_energy_eV_per_atom": -0.636, "structure_is_from": "OQMD"}, {"formula": "Pd2Al3", "space_group": "P-3m1", "share_of_atoms": 0.385, "formation_energy_eV_per_atom": -0.804, "structure_is_from": "the Materials Project"}], "energy_above_that_mixture_meV_per_atom": 87}, "structure": {"cell": {"a": 9.026, "c": 5.421}, "sites": [["Ba", "2a", 0, 0, 0], ["Pd", "8f", 0.25, 0.25, 0.25], ["Al", "8i", 0.3526, 0, 0], ["Al", "8j", 0.2693, 0.5, 0]], "relaxed_in": "r²SCAN", "before_relaxation": {"source": "a guess, made by putting other elements into a known structure and scaling its cell", "space_group": "I4/mmm", "cell": {"a": 8.977, "c": 5.478}, "sites": [["Ba", "2a", 0, 0, 0], ["Pd", "8f", 0.25, 0.25, 0.25], ["Al", "8i", 0.3507, 0, 0], ["Al", "8j", 0.2752, 0.5, 0]]}}, "notes_on_the_results": {"notes": ["No lower state came from starting with parallel spins."]}, "run_times": {"relaxation_and_ground_state": ["The learned potential PET-MAD, first guess at the structure, which DFT may not use (13 atoms): 12 s on 4 vCPUs (AMD EPYC).", "r²SCAN single point, 5 runs (13 atoms): from 7 s (160 k-points, light settings) to 15 s (160 k-points, spin-polarised, light settings) on 4 vCPUs (AMD EPYC), summing to 54 s.", "r²SCAN relaxation (13 atoms, 160 k-points, 4 steps): 10 s on 16 vCPUs (AMD EPYC).", "r²SCAN single point with band energies (13 atoms, 180 k-points, bands at 139 k-points): 10 s on 16 vCPUs (AMD EPYC).", "Together these used 9.7 vCPU-minutes."]}}